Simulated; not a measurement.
{"formula": "SrFe3Ge2", "space_group": "P6_3/mmc", "property": "electric field gradients and quadrupole couplings", "method": {"name": "r²SCAN", "program": "dft", "known_error": "In our tests on 74 crystals, none a known magnet or with a U, 83 quadrupole couplings lay typically 10% from the measured ones, but small ones can be far off, and in four salts with nearly degenerate d orbitals Fe's Mössbauer splittings were mostly 1.6 to 3 times too large."}, "notes": ["The gradients are for atoms at rest. Vzz is the tensor's principal value of largest size. A coupling is the size of eQVzz/h, for the isotope's tabulated quadrupole moment Q (Stone, IAEA, INDC(NDS)-0833, 2021). A site's number counts its element's sites in the structure's order.", "The gradients are those of the magnetic state, whose order, uneven filling of the orbitals or slight distortion can give a site a gradient or an asymmetry that the structure's symmetry forbids. Where it makes a site's atoms differ, the largest is given. An NQR line leaves out the hyperfine field of that order, which would split it.", "The remaining notes are on the crystal's structure and ground state.", "r²SCAN puts the magnetic metals Cr, Fe and Co too low in energy beside many of their compounds, so one that has been made can seem unstable, most of all where that element is among its competing phases.", "r²SCAN can give a metal moments that are too large, or that the real one lacks, and can choose the wrong order."], "caution": "Some of these results are doubtful; see the notes after them.", "structure": {"cell": {"a": 4.072, "c": 14.808}, "sites": [["Sr", "2b", 0, 0, 0.25], ["Fe", "2a", 0, 0, 0], ["Fe", "4f", "1/3", "2/3", 0.0641], ["Ge", "4f", "1/3", "2/3", 0.6007]], "relaxed_in": "r²SCAN", "starting_structure": "a calculated one from the Alexandria database"}, "values": {"sites": {"Sr": {"Vzz_1e21_V_per_m2": -2.94, "asymmetry": 0.0, "isotope": "87Sr", "quadrupole_coupling_size_MHz": 21.7, "highest_NQR_line_MHz": 3.61}, "Fe1": {"Vzz_1e21_V_per_m2": 5.5, "asymmetry": 0.0}, "Fe2": {"Vzz_1e21_V_per_m2": 1.74, "asymmetry": 0.0}, "Ge": {"Vzz_1e21_V_per_m2": 1.85, "asymmetry": 0.0, "Vzz_axis": "along c (towards a neighbouring Fe)", "isotope": "73Ge", "quadrupole_coupling_size_MHz": 8.78, "highest_NQR_line_MHz": 1.46}}}, "ground_state": {"method": "r²SCAN", "program": "dft", "energy_above_hull_meV_per_atom": 61, "magnetic_order": "antiferromagnetic", "kind_of_order_is_decided_in_this_method": false}, "notes_on_the_results": {"notes": ["By Löwdin's projections, Ge's p orbital along the axis of Vzz holds 1.09 electrons, and the two across it 1.11 each on average. These counts move charge from anions to cations, so they compare only between sites with like neighbours, and to about 0.03 electron. In our tests an imbalance of under 0.2 electron followed the gradient poorly.", "At Sr, Fe1 and Fe2, a coarser mesh of k-points may change the gradient by up to a quarter, or by 0.04 × 10²¹ V/m² where it is small.", "The remaining notes are on the crystal's structure and ground state.", "The magnetic order is undecided, since the lowest states are too close to rank with confidence."]}, "run_times": {"this_property": ["r²SCAN single point with electric field gradients, 2 runs (12 atoms, spin-polarised): 31 s (576 k-points) and 63 s (1,280 k-points) on 16 vCPUs (AMD EPYC).", "r²SCAN single point (12 atoms, 576 k-points, spin-polarised): 35 s on 16 vCPUs (AMD EPYC).", "Together these used 34 vCPU-minutes."]}}